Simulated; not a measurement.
{"formula": "Y4RhSeS2", "space_group": "P2/m", "property": "relaxed structure and formation energy", "method": {"name": "r²SCAN", "program": "dft", "known_error": "On compounds other than oxides and halides in our tests, it missed measured formation enthalpies by 0.06 eV per atom and volumes by 1.6% on average. Its competing phases and elements may have used any of our builds. Put on one zero, their energies agreed within 0.13 meV per atom in nine of ten, but about one magnetic run in fifty ended in another state."}, "notes": ["A learned potential took the relaxation's first steps, and DFT finished it. No distortion of lower symmetry was looked for, except any that an order of spins or orbitals brings, so the crystal may be unstable against one.", "The hull is built from a list of measured and predicted phases of these elements, in the same method. Most of those were relaxed by a learned potential and then loosely by DFT, which in a few left the potential's cell as it was.", "In our tests the cohesive energies of 22 transition metals missed by 0.4 eV per atom on average, and a compound carries its elements' errors in proportion.", "The states at the Fermi level are averaged over about 0.1 eV.", "A label such as Y1 counts that element's sites, in the structure's order.", "The formation energy is relative to hcp Y (ferromagnetic in r²SCAN, unlike the real metal; the moments lower that metal by about 40 meV per Y atom), fcc Rh, trigonal Se and orthorhombic S₈.", "Our list of phases has no other structure of this formula, so none was compared."], "values": {"formation_energy_eV_per_atom": -1.811, "energy_above_hull_meV_per_atom": 52, "cohesive_energy_eV_per_atom": 5.61, "band_gap_eV": 0.0, "states_at_fermi_level_per_eV_per_atom": 0.61, "unenhanced_sommerfeld_coefficient_mJ_per_K2_per_mol_of_atoms": 1.44, "density_g_per_cm3": 5.5, "volume_Å3_per_atom": 22.71, "magnetic_order": "none", "dimensions_of_bonding": 3, "is_polar": false, "nearest_neighbours_Å": {"Y–Rh": 2.75, "Y–S": 2.77, "Y–Se": 2.88}, "neighbours": {"Y1": "3 S (2 at 2.77 and 1 at 2.90 Å), 1 Rh at 2.80 Å and 2 Se at 2.88 Å", "Y2": "2 Rh at 2.75 Å, 3 S (1 at 2.80 and 2 at 2.90 Å) and 1 Se at 2.90 Å", "Rh": "6 Y (4 at 2.75 and 2 at 2.80 Å) [octahedron]", "Se": "6 Y (4 at 2.88 and 2 at 2.90 Å)", "S1": "6 Y (4 at 2.77 and 2 at 2.80 Å)", "S2": "6 Y at 2.90 Å"}, "shortest_distances_of_other_pairs_Å": {"Y–Y": 3.85, "Rh–Rh": 3.94}, "lowest_mixture_of_other_formulas": [{"formula": "YS", "space_group": "Fm-3m", "share_of_atoms": 0.5, "formation_energy_eV_per_atom": -2.264, "structure_is_from": "the Materials Project"}, {"formula": "Y6RhSe5", "space_group": "C2/m", "share_of_atoms": 0.3, "formation_energy_eV_per_atom": -1.855, "structure_is_from": "Alexandria"}, {"formula": "YRh", "space_group": "Pm-3m", "share_of_atoms": 0.2, "formation_energy_eV_per_atom": -0.874, "structure_is_from": "the Materials Project"}], "energy_above_that_mixture_meV_per_atom": 52}, "structure": {"cell": {"a": 6.983, "b": 3.939, "c": 6.99, "beta": 109.1}, "sites": [["Y", "2m", 0.2554, 0, 0.7643], ["Y", "2n", 0.2419, 0.5, 0.2333], ["Rh", "1a", 0, 0, 0], ["Se", "1f", 0, 0.5, 0.5], ["S", "1e", 0.5, 0.5, 0], ["S", "1g", 0.5, 0, 0.5]], "relaxed_in": "r²SCAN", "before_relaxation": {"source": "a calculated one from the Alexandria database", "space_group": "P2/m", "cell": {"a": 6.992, "b": 3.948, "c": 7.001, "beta": 108.82}, "sites": [["Y", "2m", 0.2574, 0, 0.7636], ["Y", "2n", 0.2463, 0.5, 0.2373], ["Rh", "1a", 0, 0, 0], ["Se", "1f", 0, 0.5, 0.5], ["S", "1e", 0.5, 0.5, 0], ["S", "1g", 0.5, 0, 0.5]]}}, "notes_on_the_results": {"notes": ["Through its 2 Se and 3 S, Y1 shares edges with 8 Y, and corners with 9 Y (Y–S/Se–Y 87 to 180°). Through its 1 Se and 3 S, Y2 shares edges with 5 Y, and corners with 10 Y (Y–S/Se–Y 86 to 180°). That count leaves out Rh.", "No lower state came from starting with parallel or opposed spins. The first, coarse run had moments, which died in the relaxation."]}, "run_times": {"relaxation_and_ground_state": ["The learned potential PET-MAD, first guess at the structure, which DFT may not use (8 atoms): 21 s on 4 vCPUs (AMD EPYC).", "r²SCAN single point, 9 runs (8 atoms): from 10 s (180 k-points, light settings) to 30 s (180 k-points, spin-polarised, light settings) on 4 vCPUs (AMD EPYC), summing to 3.1 min.", "r²SCAN single point, 3 runs: from 11 s (8 atoms, 480 k-points) to 16 s (16 atoms, 100 k-points, spin-polarised, light settings) on 16 vCPUs (AMD EPYC), summing to 41 s.", "r²SCAN relaxation (8 atoms, 240 k-points, spin-polarised, 7 steps): 30 s on 16 vCPUs (AMD EPYC).", "r²SCAN single point with band energies (8 atoms, 250 k-points, bands at 354 k-points): 12 s on 16 vCPUs (AMD EPYC).", "Together these used 36 vCPU-minutes."]}}